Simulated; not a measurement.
{"formula": "BaAu2GaAl", "space_group": "P4/nmm", "property": "optical response and colour of a metal", "method": {"name": "r²SCAN", "program": "dft", "known_error": "In our tests on 21 metals, its reflectance near 633 nm missed the measured one by 4 percentage points in the median, but by 19 to 28 in copper, TiN and AuAl₂, and in an earlier test by 38 in VN."}, "notes": ["The spectrum is that of independent particles, without local fields or spin–orbit coupling. The free electrons' damping isn't calculated, but taken as 0.1 eV. The transitions between bands are smeared by 0.1 eV, and their lifetimes, which would smooth peaks and dips, are left out.", "A reflectance is a flat surface's at normal incidence, and the colour is that of its mirror reflection in daylight. They and ε are means over polarisations. The film is free-standing and has that mean ε, and the sunlight is AM1.5G. The sphere is far smaller than the wavelength, and a value for a range is a mean over photon energy.", "r²SCAN puts the filled d bands of Au too high, so any transitions from them begin too low, in a true metal by some tenths of an eV.", "The lowest plasmon is taken as the first energy at which ε₁ rises through zero with an ε₂ under 2, or under 5 if that zero is sharp. The strongest peak of energy loss can lie far higher. Over 8 eV ε₁ often grazes zero, so the plasmon can be many eV wide, and another zero could have counted. Its energy hasn't been tested against measurement."], "values": {"unscreened_plasma_energy_of_free_electrons_eV": 4.5, "least_unscreened_plasma_energy_over_polarisations_eV": 3.13, "polarisation_of_plasmon_and_onset": "across c", "lowest_plasmon_eV": 10.58, "interband_onset_eV": null, "reflectance_percent": {"450 nm": 64, "550 nm": 70, "633 nm": 73, "650 nm": 72}, "permittivity_at_633_nm": {"ε1": -16, "ε2": 18}, "interband_ε2": {"0.5 eV": 75, "0.75 eV": 52, "1 eV": 40, "1.25 eV": 33, "1.5 eV": 31, "2 eV": 16, "3 eV": 5.5, "5 eV": 6.4}, "plasmonic_quality_−ε1/ε2_at_633_nm": 0.93, "colour_CIELAB": {"L*": 87, "a*": 1, "b*": 5, "C*": 5}, "sunlight_absorbed_by_an_opaque_piece_percent": 31, "daylight_through_a_10_nm_film_percent": 30, "width_of_hyperbolic_range_eV": 0.0, "absorption_of_a_small_sphere_in_water_um2_per_um3": {"400 to 700 nm": 25, "700 to 1350 nm": 4.0}, "mean_interband_ε2_from_800_to_2500_nm": 44}, "structure": {"origin_choice": 2, "cell": {"a": 4.701, "c": 10.321}, "sites": [["Ba", "2c", 0.25, 0.25, 0.2548], ["Au", "2a", 0.75, 0.25, 0], ["Au", "2c", 0.25, 0.25, 0.6309], ["Ga", "2b", 0.75, 0.25, 0.5], ["Al", "2c", 0.25, 0.25, 0.8856]], "relaxed_in": "r²SCAN", "starting_structure": "a calculated one from the Open Quantum Materials Database"}, "ground_state": {"method": "r²SCAN", "program": "dft", "energy_above_hull_meV_per_atom": 54, "magnetic_order": "none"}, "notes_on_the_results": {"notes": ["The free electrons' plasma energy is 4.50 eV (5.0 across c and 3.1 along c). The plasmon is given for light polarised across c, where the crystal conducts best. That polarisation's ε₁ first rises through zero at 4.45 eV, but with an ε₂ of 4.2 that is too damped to count as a plasmon. With such a loss a zero counts only if its width is under a fifth of its energy, and this one's width is 3.44 eV. The lowest zero that is sharp, or has little loss, is the plasmon at 10.58 eV.", "Up to 8 eV, the mean ε₂ of the transitions between bands has a local peak of 6.4 at 5.1 eV. For light polarised across c, the ε₂ of the transitions between bands is already over 1 at 0.3 eV, the lowest energy that is looked at, so no onset is given. A clear window, in which it stays under 1 just above the plasmon, is looked for only where the plasmon lies under 5 eV.", "At 633 nm, depending on the polarisation, it reflects 75% across c and 69% along c, a contrast of 7 points by the unrounded values.", "Between 0.5 and 5 eV, a small sphere of it in water absorbs with its most prominent peak at 3.69 eV, where its cross-section for each volume is 81 μm² per μm³ and ε is −2.8 + 3.7i for the polarisation that absorbs most. The sphere's plasmon needs ε₁ near −3.5 and a small ε₂.", "From 3.47 eV to 4.44 eV, ε₁ is negative for one polarisation and positive for another. But to count as hyperbolic it has to be larger in size than ε₂ in both, and no such range is 0.05 eV wide. Within that stretch it comes nearest at 3.80 eV, where ε is −2.1 + 3.6i across c and 1.8 + 4.7i along c."]}, "run_times": {"this_property": ["r²SCAN single point with independent-particle optics (10 atoms, 294 k-points, 147-point k-mesh for the optics, 143 bands, k·p interpolation between the k-points): 95 s on 4 vCPUs (AMD EPYC)."]}}